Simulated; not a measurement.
{"formula": "RuSbO4", "space_group": "P2_1/c", "property": "Mössbauer parameters", "of": {"nucleus": "121Sb"}, "method": {"name": "r²SCAN", "program": "dft", "known_error": "In our tests its isomer shifts missed 16 measured ones by 0.5 mm/s on average, and its quadrupole couplings missed 83 measured ones of various elements, three of them Sb's, by 10% in the median."}, "notes": ["The parameters are for atoms at rest. Velocities are for the γ ray of 37.13 keV. The coupling is eQVzz, for the ground level's tabulated quadrupole moment Q of −543 mb (Stone, IAEA, INDC(NDS)-0833, 2021).", "The hyperfine field rests on the calculated magnetic order, leaves out its orbital and dipolar parts, and isn't given as a value. At Sb in Pd₂MnSb it was 15% too large (Phys. Rev. C 13, OSTI 7362589).", "The isomer shift is against InSb, from the density at the nucleus by a straight line that is fitted to the measured shifts of 16 sites. In our tests that line put InSb itself at +0.47 mm/s, and not at zero. How well it ranks similar crystals hasn't been tested.", "Spin–orbit coupling is left out, which can move the gradients at and beside Sb. In our tests it moved some heavy elements' by next to nothing, and Bi's in Bi₂Se₃ by over half.", "The gradients are those of the magnetic state, whose order, uneven filling of the orbitals or slight distortion can give a site a gradient or an asymmetry that the structure's symmetry forbids.", "The remaining notes are on the crystal's structure and ground state.", "The magnetic orders were compared without spin–orbit coupling, which is strong on Ru, and can change which is lowest.", "r²SCAN can choose the wrong magnetic order, or give one to a crystal that really has none."], "caution": "The crystal's structure or ground state is in some doubt; see the notes after the results.", "structure": {"cell": {"a": 5.576, "b": 4.647, "c": 5.612, "beta": 111.58}, "sites": [["Ru", "2a", 0, 0, 0], ["Sb", "2d", 0.5, 0, 0.5], ["O", "4e", 0.156, 0.1913, 0.3517], ["O", "4e", 0.3519, 0.6979, 0.6616]], "relaxed_in": "r²SCAN", "starting_structure": "a calculated one from the Alexandria database"}, "values": {"sites": {"Sb": {"isomer_shift_mm_per_s": 6.04, "quadrupole_coupling_mm_per_s": 3.6, "Vzz_1e21_V_per_m2": -8.2, "asymmetry": 0.18, "Vzz_axis": "at 19° to its shortest bond (to O)", "contact_hyperfine_field_T": null}}}, "ground_state": {"method": "r²SCAN", "program": "dft", "energy_above_hull_meV_per_atom": 0, "magnetic_order": "antiferromagnetic"}, "notes_on_the_results": {"notes": ["At Sb the calculation gives a contact hyperfine field of zero.", "By Löwdin's projections, Sb's valence shell holds 1.08 s and 1.73 p electrons, of which the p orbital along the axis of Vzz holds 0.58 electrons, and the two across it 0.57 each on average. These counts move charge from anions to cations, so they compare only between sites with like neighbours, and to about 0.03 electron. In our tests an imbalance of under 0.2 electron followed the gradient poorly. In a few test crystals an s electron was worth about −19 mm/s of shift, and a p electron +1.", "The remaining notes are on the crystal's structure and ground state.", "Without a U, the gap in r²SCAN of a compound with moments on an open d shell can be several times too narrow."]}, "run_times": {"this_property": ["r²SCAN single point with electric field gradients (24 atoms, 144 k-points, spin-polarised): 45 s on 16 vCPUs (AMD EPYC).", "r²SCAN single point (24 atoms, 144 k-points, spin-polarised): 49 s on 16 vCPUs (AMD EPYC).", "Together these used 25 vCPU-minutes."]}}